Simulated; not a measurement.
{"formula": "HfZr3O8", "space_group": "P-1", "property": "electronic permittivity and Born charges", "method": {"name": "HSE06 perturbation theory, with the ions held, on the structure from r²SCAN", "program": "dft", "known_error": "In our tests of HSE06 on 19 crystals without moments, the electronic permittivity was typically 2% from the measured one, and at worst 35% too low."}, "notes": ["Those differ slightly, which adds to the error of any difference between the runs, and can by itself fail a check.", "The indices and the reflectance, at normal incidence, hold well below the gap and above the vibrations, and the polarisability is by Clausius and Mossotti's relation. A single permittivity is a mean over directions, and the single index and the reflectance follow from the mean electronic permittivity. The principal indices are listed lowest first, and the birefringence is their spread.", "Tensors have x along a and y in the plane of a and b, and a Born tensor is that of the atom at its site's listed position, with a row for each direction of the field. An element's sites are numbered in the structure's order.", "The structure's stability wasn't tested in HSE06.", "The values leave out spin–orbit coupling.", "The remaining notes are on the crystal's structure and ground state.", "The gap in r²SCAN is typically 20 to 30% too narrow, by our tests."], "caution": "Some of these results are doubtful; see the notes after them.", "values": {"electronic_permittivity": 4.47, "refractive_index": 2.11, "principal_refractive_indices": [2.061, 2.135, 2.144], "birefringence": 0.083, "reflectance_below_the_gap": 0.128, "electronic_polarisability_Å3_per_formula_unit": 18.0, "electronic_permittivity_tensor": [[4.54, -0.13, 0], [-0.13, 4.3, 0.01], [0, 0.01, 4.56]], "born_charges_e": [{"site": "Hf", "mean": 5.15, "tensor": [[5.3, -0.21, -0.37], [-0.22, 4.81, -0.33], [-0.13, -0.16, 5.33]]}, {"site": "Zr1", "mean": 5.23, "tensor": [[5.36, -0.18, -0.36], [-0.18, 4.85, -0.34], [-0.14, -0.14, 5.46]]}, {"site": "Zr2", "mean": 5.21, "tensor": [[5.4, -0.23, 0.35], [-0.25, 4.86, 0.33], [0.15, 0.18, 5.38]]}, {"site": "Zr3", "mean": 5.2, "tensor": [[5.39, -0.22, 0.36], [-0.2, 4.88, 0.36], [0.12, 0.16, 5.33]]}, {"site": "O1", "mean": -2.58, "tensor": [[-2.4, 0.02, -0.16], [0.06, -2.59, 0.42], [-0.22, 0.37, -2.75]]}, {"site": "O2", "mean": -2.58, "tensor": [[-2.41, 0.01, 0.19], [0.03, -2.56, -0.41], [0.22, -0.38, -2.75]]}, {"site": "O3", "mean": -2.56, "tensor": [[-2.39, 0.01, -0.17], [0.03, -2.58, 0.37], [-0.19, 0.36, -2.73]]}, {"site": "O4", "mean": -2.55, "tensor": [[-2.39, 0, 0.15], [0.03, -2.56, -0.37], [0.19, -0.34, -2.7]]}, {"site": "O5", "mean": -2.64, "tensor": [[-2.98, 0.19, 1.13], [0.17, -2.3, 0.67], [1.35, 0.65, -2.66]]}, {"site": "O6", "mean": -2.61, "tensor": [[-2.96, 0.23, 1.08], [0.22, -2.27, 0.64], [1.31, 0.61, -2.6]]}, {"site": "O7", "mean": -2.64, "tensor": [[-3.0, 0.2, -1.12], [0.17, -2.26, -0.66], [-1.35, -0.65, -2.67]]}, {"site": "O8", "mean": -2.62, "tensor": [[-2.93, 0.17, -1.09], [0.15, -2.29, -0.7], [-1.29, -0.66, -2.64]]}]}, "structure": {"cell": {"a": 5.144, "b": 5.322, "c": 10.43, "alpha": 89.94, "beta": 89.92, "gamma": 80.59}, "sites": [["Hf", "2i", 0.2236, 0.2091, 0.2291], ["Zr", "2i", 0.2233, 0.2091, 0.7292], ["Zr", "2i", 0.2245, 0.7098, 0.021], ["Zr", "2i", 0.224, 0.7095, 0.5214], ["O", "2i", 0.0488, 0.9766, 0.8782], ["O", "2i", 0.0497, 0.4786, 0.8709], ["O", "2i", 0.052, 0.9795, 0.3781], ["O", "2i", 0.0527, 0.4774, 0.3706], ["O", "2i", 0.4295, 0.3435, 0.583], ["O", "2i", 0.4305, 0.3447, 0.0842], ["O", "2i", 0.4308, 0.8467, 0.1667], ["O", "2i", 0.4322, 0.8427, 0.6669]], "relaxed_in": "r²SCAN", "starting_structure": "an ordered model of a disordered alloy, made by putting other elements into a structure from the Materials Project or the Crystallography Open Database and relaxing it with the learned potential PET-OMat"}, "ground_state": {"method": "r²SCAN", "program": "dft", "energy_above_hull_meV_per_atom": 0, "magnetic_order": "none"}, "notes_on_the_results": {"notes": ["The field's k-mesh was a little too coarse. So HSE06's response is corrected by two thirds of the change that r²SCAN shows from that mesh to a converged one, since HSE06's electronic permittivity changed by about that share in our tests. Uncorrected, the mean electronic permittivity is 4.44."]}, "run_times": {"this_property": ["HSE06 single point (24 atoms, 12 k-points): 17 s on 16 vCPUs (AMD EPYC).", "HSE06 DFPT permittivity and Born charges with their ground state (24 atoms, 12 k-points): 9.0 min on 16 vCPUs (AMD EPYC).", "r²SCAN DFPT permittivity and Born charges with their ground state (24 atoms, 12 k-points): 61 s on 16 vCPUs (AMD EPYC).", "r²SCAN DFPT permittivity and Born charges with their ground state (24 atoms, 40 k-points, further k-points of its own for the field's response): 32 s on 16 vCPUs (AMD EPYC).", "Together these used 2.9 vCPU-hours."]}}